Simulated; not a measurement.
{"formula": "CsZnH3", "space_group": "P2_1/c", "property": "lattice thermal conductivity", "of": {"temperature_K": 600}, "method": {"name": "the phonons' Boltzmann equation with three-phonon, four-phonon and isotope scattering, and wave-like tunnelling between branches, on forces from r²SCAN", "program": "The DFT code, phono3py 4.13 and FourPhonon 1.3, with our own scripts for the force constants", "known_error": "In our tests near 300 K, some in PBEsol, crystals that were too anharmonic for this method or had imaginary modes came out at 0.3 to 4 times the measured value."}, "notes": ["The crystal is taken as perfectly ordered, and any mixing of its elements on one kind of site, as in a solid solution, would usually lower the conductivity, and greatly if their masses differ widely.", "Wavevectors q are in the reciprocal axes of the conventional cell.", "The remaining notes are on the crystal's structure and ground state.", "The gap in r²SCAN is typically 20 to 30% too narrow, by our tests."], "caution": "Some of these results are doubtful; see the notes after them.", "structure": {"cell": {"a": 6.742, "b": 5.517, "c": 12.015, "beta": 116.36}, "sites": [["Cs", "4e", 0.2255, 0.2459, 0.181], ["Zn", "4e", 0.3703, 0.6774, 0.968], ["H", "4e", 0.2746, 0.7348, 0.5614], ["H", "4e", 0.2759, 0.7302, 0.3277], ["H", "4e", 0.346, 0.1456, 0.461]], "relaxed_in": "r²SCAN", "starting_structure": "a calculated one from the Alexandria database"}, "values": {"conductivity_W_per_m_K": null}, "ground_state": {"method": "r²SCAN", "program": "dft", "energy_above_hull_meV_per_atom": 0, "magnetic_order": "none"}, "notes_on_the_results": {"notes": ["The conductivity isn't settled, since in displacements as large as thermal motion's at 600 K the cubic forces are 40.8% of the harmonic ones, and we trust force constants of the lattice at rest only up to 30%. The fitted force constants give no imaginary phonon.", "The calculation gives its phonons a mean width of 31.2% of their frequencies, counting none as over 100%, which is too wide for the method, whose limit is 8%. That width may be the method's error, since the crystal has stiff bonds, with phonons up to 1692 cm⁻¹, and where such bonds swing, as in a molecular ion, this method can overstate four-phonon scattering. Without four-phonon scattering, whose calculated rates are unsure once they are so high, the mean width would be 6.9%. The solution itself came to 0.73 W/(m K), as a mean over directions. That and the figures below may be far off, and count as no values. In our tests, crystals that were too anharmonic mostly came out at 0.4 to 0.9 times their measured conductivities, but CuI at 4 times. The force constants were fitted to the forces in 70 randomly displaced supercells, with Born charges found by perturbation theory with r²SCAN.", "By direction, the solution came to 0.68 W/(m K) along a, 0.56 along b and 1.03 along c, and its principal values are 0.56, 0.60 and 1.03. The lowest lies along b.", "The heat capacity is 1.65 MJ/(m³ K). In displacements as large as classical thermal motion's, the cubic forces are 41% of the harmonic ones. The strongest bonds set that figure, which says little of a loosely held atom. Over all the modes, most of which carry little heat, the phonons' widths are on average 31.2% of their frequencies, and would be 6.9% without four-phonon scattering. Four-phonon collisions make 27% of the scattering of those that carry the heat.", "Half of the heat is carried by phonons below 24 cm⁻¹, and nine tenths below 66, in a spectrum that reaches 1692 and whose widest gap runs from 765 to 993. Half is carried by free paths of over 4.4 nm, in modes that hold 0.93% of the heat capacity. Half is carried by phonons that are faster than 1.4 km/s, and half by those that live longer than 3.3 ps. These medians follow whichever modes still carry the heat, so more scattering can raise them.", "By frequency, in steps of 100 cm⁻¹ from zero, the shares of the heat are 92, 0, 0, 0, 0, 1 and 3%, with 3% above 700. By branch, counted from the lowest at each wavevector, the first 6 carry 27, 22, 22, 4, 6 and 2%, and the other 54 together 18%.", "These are the 8 modes with the largest shares of the heat on this mesh of 315 wavevectors, each with its number of equivalent wavevectors, its frequency, speed and lifetime, and their joint share: branch 3 at q = (0, 0, 1/5), ×2, 18 cm⁻¹, 2.9 km/s, 13 ps, 6.1%; branch 3 at q = (0, 1/9, 1/5), ×4, 24 cm⁻¹, 2.5 km/s, 3.3 ps, 2.2%; branch 3 at q = (1/7, 1/9, −1/5), ×4, 24 cm⁻¹, 2.5 km/s, 3.3 ps, 2.1%; branch 1 at q = (0, 1/9, 0), ×2, 6 cm⁻¹, 1.0 km/s, 33 ps, 2.1%; branch 2 at q = (0, 1/9, 1/5), ×4, 14 cm⁻¹, 1.5 km/s, 9.4 ps, 2.1%; branch 3 at q = (1/7, 0, −1/5), ×2, 19 cm⁻¹, 2.7 km/s, 4.3 ps, 2.0%; branch 3 at q = (0, 1/9, 0), ×2, 15 cm⁻¹, 2.2 km/s, 5.8 ps, 1.8%; branch 1 at q = (0, 0, 1/5), ×2, 8 cm⁻¹, 1.5 km/s, 14 ps, 1.7%. The modes nearest Γ also stand for the longer waves that the mesh misses, so their shares, and those of the lowest frequencies, depend on the mesh. The four-phonon rates are sampled at random, so the lifetime and share of a mode that is scattered mostly that way can be far off.", "It would be 19% higher without four-phonon scattering, the same with one isotope of each element, and the same by relaxation times, which treat every collision as resisting the flow. Tunnelling between modes gives 73% of it, or 0.53 W/(m K), which is left out of the shares of the heat above. Our own correction for the longest sound waves, which phono3py's mesh samples poorly, gives 4% of the conductivity. In grains of 100 nm, whose walls scatter every phonon, it is 0.71 W/(m K), or 97% as much. That includes 0.53 W/(m K) of tunnelling, which was calculated again with the walls' scattering added to the modes' widths. Of the heat in those grains, tunnelling aside, half is carried below 24 cm⁻¹ and nine tenths below 78, and the lowest three branches carry 68%. With tunnelling, the conductivity within such a grain is 0.67 W/(m K) along a, 0.55 along b and 1.00 along c. Tunnelling isn't calculated again for the mean values without four-phonon scattering and with one isotope of each element, but is held at 0.53 W/(m K).", "By the fitted force constants, the lowest optical mode at Γ is 33 cm⁻¹, with 80% of its kinetic energy on Cs and 19% on Zn; and the lowest mode of the waves that double the cell, at q = (1/2, 0, 0), is 14 cm⁻¹, moving the atoms mostly along b, with 60% of its kinetic energy on Cs and 39% on Zn. Under 40 cm⁻¹ the fit can be off by tens of cm⁻¹, and can hide a weak instability. A mode can be low because its atoms are heavy, so these shares needn't show which atom is held most loosely.", "At 600 K its phonons are strongly damped. Heat then also shifts their frequencies, which is left out, and can change the value by a third or more. The widths and the four-phonon share may be too high, and the conductivity too low, since the crystal has stiff bonds, with phonons up to 1692 cm⁻¹, and where such bonds swing, as in a molecular ion, this method can overstate four-phonon scattering. Hydrogen's zero-point motion is large, and its effect on the force constants is left out. In our test, r²SCAN gave LiH 1.5 times its measured conductivity, and NaH 3 times a pressed pellet's.", "In its harmonic spectrum, by frozen waves, a mode at Γ or on the zone's boundary is too soft, beside the calculation's noise, to be sure of its frequency or that it's real."]}, "run_times": {"this_property": ["Drawing of randomly displaced supercells: 2 s on 4 vCPUs (Intel Xeon).", "r²SCAN single point, 74 runs: from 6 s (80 atoms, 4 k-points) to 53 s (100 atoms, 12 k-points) on 16 vCPUs, summing to 14 min.", "r²SCAN DFPT permittivity and Born charges with their ground state (20 atoms, 24 k-points, further k-points of its own for the field's response): 16 s on 16 vCPUs (Intel Xeon).", "phono3py and FourPhonon, phonon Boltzmann transport with three-phonon scattering and randomly sampled four-phonon processes, after a fit of force constants to given forces (20 atoms, 315 three-phonon q-points): 4.8 min on 16 vCPUs (Intel Xeon).", "Together these used 5.0 vCPU-hours."]}}